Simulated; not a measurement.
{"formula": "Sr2Zn2Si3", "space_group": "Cmcm", "property": "orbital make-up of the electronic states", "method": {"name": "r²SCAN, with Löwdin's projections of the states", "program": "our DFT code", "known_error": "In our tests on 61 crystals, our DFT code and VASP agreed within 0.05 eV on a centre and 1 point on a share nine times in ten, but another choice of orbitals often changes a share by 10 to 60% of itself, and typically moves a centre by 0.1 eV, or by 0.3 for an early metal's d and 0.7 for a metal's p."}, "notes": ["Our DFT code projects the states on free atoms' orbitals, made orthogonal by Löwdin's method, and our own script averages over energy, so counts and shares are approximate.", "A shell's centre is the mean energy of the middle 80% of its filled states, over all its element's atoms, and its marks are the means around their 10% and 90% points. Its count includes its share of the bonds, so a formally empty shell has one too.", "In our tests against measurement (in arXiv:1505.05245 and arXiv:2007.11150), r²SCAN put the d states of Zn and Cd 1.6 to 3.2 eV too high.", "Energies are from the Fermi level, and states are counted down to −17 eV. A shell may have gaps between its marks, so its centre is a mean and needn't be a level. Weight in a distant band can pull a mark far out, and the centre too.", "Densities of states are of both spins, and are converged to about 5%, except beside narrow peaks and in dips. Those at the Fermi level are averaged over about 0.1 eV, so beside a steep edge they take in its tail.", "The rest of the states lies in shells that aren't named, such as most elements' outer s, or in no orbital, as between the atoms. Most metals' empty p shells aren't projected on, so their neighbours' counts and shares take in part of that weight.", "The empty d shell of Sr is projected on for the shares, and not for the counts.", "The d shell of Sr is wide enough to take in part of the neighbours' states, so its weight at the Fermi level can be too high."], "structure": {"cell": {"a": 4.737, "b": 18.453, "c": 6.77}, "sites": [["Sr", "4c", 0, 0.0507, 0.25], ["Sr", "4c", 0, 0.8419, 0.25], ["Zn", "8f", 0, 0.3156, 0.5601], ["Si", "4c", 0, 0.224, 0.25], ["Si", "8f", 0, 0.4422, 0.0756]], "relaxed_in": "r²SCAN", "starting_structure": "a calculated one from the Alexandria database"}, "values": {"filled_shells": {"Zn 3d": {"electrons_per_atom": 10.0, "centre_eV": -8.02, "lower_mark_eV": -8.4, "upper_mark_eV": -7.7}, "Si 3p": {"electrons_per_atom": 3.7, "centre_eV": -3.08, "lower_mark_eV": -6.8, "upper_mark_eV": -1.1}}, "states_at_the_fermi_level_per_eV_per_atom": 0.23, "mean_states_per_eV_per_atom_in_ranges_from_the_fermi_level": {"−1.5 to 0 eV": 0.24, "−0.3 to 0 eV": 0.23, "0 to 0.3 eV": 0.27, "0 to 1.5 eV": 0.4}, "shares_at_the_fermi_level_percent": {"Sr 4d": 36, "Si 3p": 36, "Zn 3d": 1, "the rest": 28}, "states_at_the_fermi_level_per_eV_per_atom_of_its_element": {"Sr 4d": 0.29, "Zn 3d": 0.007, "Si 3p": 0.19}}, "ground_state": {"method": "r²SCAN", "program": "our DFT code", "energy_above_hull_meV_per_atom": 98, "magnetic_order": "none"}, "notes_on_the_results": {"notes": ["Within 1.5 eV of the Fermi level the density of states, per eV and atom and averaged over about 0.1 eV, is highest (0.58) at +1.10 eV. Within 1.5 eV of the Fermi level it is lowest (0.18) at −0.85 eV."]}, "run_times": {"this_property": ["Our DFT code, r²SCAN single point with density of states, 2 runs (14 atoms, 384 k-points, 1,960-point k-mesh for the density of states): 49 to 51 s each on 16 vCPUs (AMD EPYC).", "Of these, the runs added for the analysis of the shells (methods run: r²SCAN) used 14 vCPU-minutes.", "Of these, the runs added for the analysis of the Fermi level (methods run: r²SCAN) used 13 vCPU-minutes.", "A calculation may also rest on runs that weren't added for it."]}}